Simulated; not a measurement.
{"pair": "P–Xe", "atomic_numbers": [15, 54], "series": ["Short-range repulsion between P and another atom", "Short-range repulsion between Xe and another atom"], "about": "The energy of two neutral atoms as they're pushed together, over that of the separate atoms in the same method. It sets how an ion scatters and slows in plasma etching, sputtering and implantation. Each value is that of the lowest electronic state found with the nuclei at rest. A real collision can be too fast to stay in that state, and can eject electrons, and in a solid the neighbours change the last few eV.", "method": "All-electron calculations in PySCF, spin-unrestricted, with scalar relativity (spin-free X2C), Gaussian nuclei, density fitting and no spin–orbit coupling. The basis is Dyall's uncontracted all-electron triple-zeta one, to which we added even-tempered diffuse functions, and d and f functions in its gaps. It has no counterpoise correction. Of the functionals, r²SCAN is the main one, and only ωB97M-V has a term for dispersion.", "search": "At each distance r²SCAN searched the spins and the numbers of filled σ, π, δ and φ orbitals, in the like double-zeta basis, with real orbitals and the symmetry C2v. It moved one electron at a time, tried the neighbouring distances' configurations and orbitals, and tried opposite spins on the two atoms. The other methods ranked up to twelve of its configurations within 2 eV of its lowest, in that basis. Its own lowest few and each of theirs were then run in the triple-zeta basis, where each method gives its lowest. They all start from r²SCAN's orbitals, so they can miss a state that it puts higher or lacks, as where Hartree–Fock would part the two spins further, or slide into another of the same symmetry. No solution's stability was tested, so one may be a saddle point, and too high. For each free atom, up to eight within 2 eV were run in every method. A d-block atom was also run from every high-spin filling of its s and d orbitals, and of their hybrids. Under about 100 eV, Hartree–Fock then made a like search of its own for the pair, and gives the lower of its two results. MP2 and CCSD(T) weren't run on that search's states.", "correlated_methods": "CCSD(T) is unrestricted MP2 in the triple-zeta basis, plus the difference between CCSD(T) and MP2 in the double-zeta one, without its highest empty orbitals. For the pair it's the lowest over the configurations that are lowest in r²SCAN, ωB97M-V or MP2. A run with an amplitude over 0.6 has broken down, and isn't counted, for the pair or for an atom. CCSD(T) also needs the same Hartree–Fock determinant in both bases. So under 100 eV it isn't given where a jump in the difference between their MP2 correlation energies suggests otherwise, as at about 0.2% of points. MP2 and CCSD(T) correlate the outer 23 of the 69 electrons, and are given only at distances where a gap still lies between those and the rest. In MP2 tests of four heavy pairs that freeze shallow shells, that raised the repulsion by up to 4% at 20 to 110 eV, and by up to 16% at a few eV.", "formulas": "ZBL, Kr–C and Molière aren't calculations of this pair. They're the general screened Coulomb formulas that simulators of sputtering and implantation use, with the last two on Firsov's screening length, as in SDTrimSP's manual (Mutzke et al., report IPP 2019-02).", "numerical_checks": "A sample of 89 pairs was searched again, about twice as widely. Atoms with open d shells are the hardest to search, and there is one such atom in 39 of those pairs, and two in 14. Of the sample's 1845 distances, the second search was over 0.05 eV lower at 5 (at worst by 0.08 eV, for Mg–La at 2.2 Å, or 4% of its energy of 2.11 eV), and the first at 4 (at worst by 0.12 eV, for Br–Zr at 2 Å, or 7.1% of its energy of -1.67 eV). At 24 test geometries of 12 pairs, a much finer grid, exact integrals on the same density, and dropping fewer nearly dependent functions each moved r²SCAN's repulsion by at most 0.004 eV, and at most 0.7%.", "lab_check": "This sort of pair hasn't been checked against measurements, which we have only for pairs of noble gases. Pairs of noble gases missed our check against 26 curves of 14 pairs, which were fitted to the scattering of fast beams between 1954 and 1974, and mostly come from one review (Leonas, Sov. Phys. Usp. 15, 266 (1973)). At the middles of those curves, from 0.4 to 78 eV, r²SCAN's closest approach is off by a mean 5.4% (the mark was 5%, the signed mean is +3.7% and the worst 13%), CCSD(T)'s by 5.4% and the ZBL formula's by 9.7%. In its changes between pairs, of a mean 0.61 Å, r²SCAN is off by 21% (the mark was a third), with the right sign in 219 of the 222 over 0.1 Å.", "free_atoms_in_r²SCAN": {"P": {"spin": 3, "highest_filled_level_eV": -6.68}, "Xe": {"spin": 0, "highest_filled_level_eV": -8.59}}, "energies_eV": [{"distance_Å": 0.25, "r²SCAN": 8495.6, "LDA": 8474.3, "PBE0": 8492.1, "ωB97M-V": 8496.6, "Hartree–Fock": 8511.4, "ZBL": 8585.4, "Kr–C": 8353.7, "Molière": 8355.8}, {"distance_Å": 0.3, "r²SCAN": 5670.8, "LDA": 5652.4, "PBE0": 5668.0, "ωB97M-V": 5672.3, "Hartree–Fock": 5686.1, "ZBL": 5576.7, "Kr–C": 5455.7, "Molière": 5649.8}, {"distance_Å": 0.35, "r²SCAN": 3876.0, "LDA": 3859.8, "PBE0": 3873.6, "ωB97M-V": 3877.5, "Hartree–Fock": 3890.5, "ZBL": 3780.2, "Kr–C": 3710.4, "Molière": 3997.9}, {"distance_Å": 0.4, "r²SCAN": 2719.7, "LDA": 2705.5, "PBE0": 2718.1, "ωB97M-V": 2721.1, "Hartree–Fock": 2735.2, "ZBL": 2649.4, "Kr–C": 2602.6, "Molière": 2921.2}, {"distance_Å": 0.45, "r²SCAN": 1976.4, "LDA": 1963.6, "PBE0": 1975.3, "ωB97M-V": 1977.9, "Hartree–Fock": 1990.8, "MP2": 1985.0, "ZBL": 1907.3, "Kr–C": 1871.4, "Molière": 2184.3}, {"distance_Å": 0.5, "r²SCAN": 1482.5, "LDA": 1471.6, "PBE0": 1481.7, "ωB97M-V": 1484.1, "Hartree–Fock": 1496.2, "MP2": 1490.9, "CCSD(T)": 1491.6, "ZBL": 1403.6, "Kr–C": 1373.6, "Molière": 1661.5}, {"distance_Å": 0.6, "r²SCAN": 887.4, "LDA": 878.6, "PBE0": 886.6, "ωB97M-V": 888.2, "Hartree–Fock": 898.4, "MP2": 894.2, "CCSD(T)": 894.5, "ZBL": 800.5, "Kr–C": 777.8, "Molière": 996.6}, {"distance_Å": 0.7, "r²SCAN": 539.8, "LDA": 533.0, "PBE0": 539.3, "ωB97M-V": 540.5, "Hartree–Fock": 547.6, "MP2": 544.3, "CCSD(T)": 544.6, "ZBL": 481.0, "Kr–C": 463.8, "Molière": 617.9}, {"distance_Å": 0.8, "r²SCAN": 340.9, "LDA": 336.0, "PBE0": 340.6, "ωB97M-V": 341.7, "Hartree–Fock": 346.8, "MP2": 343.8, "CCSD(T)": 344.1, "ZBL": 300.4, "Kr–C": 287.5, "Molière": 391.8}, {"distance_Å": 0.9, "r²SCAN": 226.8, "LDA": 223.2, "PBE0": 226.7, "ωB97M-V": 227.5, "Hartree–Fock": 231.5, "MP2": 228.7, "CCSD(T)": 229.0, "ZBL": 193.3, "Kr–C": 183.6, "Molière": 252.5}, {"distance_Å": 1.0, "r²SCAN": 157.0, "LDA": 153.7, "PBE0": 156.7, "ωB97M-V": 157.3, "Hartree–Fock": 161.1, "MP2": 157.9, "CCSD(T)": 158.2, "ZBL": 127.5, "Kr–C": 119.9, "Molière": 164.8}, {"distance_Å": 1.1, "r²SCAN": 110.0, "LDA": 107.1, "PBE0": 109.6, "ωB97M-V": 110.1, "Hartree–Fock": 113.8, "MP2": 110.6, "CCSD(T)": 111.0, "ZBL": 85.86, "Kr–C": 79.64, "Molière": 108.7}, {"distance_Å": 1.2, "r²SCAN": 77.12, "LDA": 74.55, "PBE0": 76.81, "ωB97M-V": 77.17, "Hartree–Fock": 80.64, "MP2": 77.67, "CCSD(T)": 77.99, "ZBL": 58.89, "Kr–C": 53.62, "Molière": 72.29}, {"distance_Å": 1.3, "r²SCAN": 53.64, "LDA": 51.37, "PBE0": 53.34, "ωB97M-V": 53.63, "Hartree–Fock": 56.83, "MP2": 54.08, "CCSD(T)": 54.39, "ZBL": 41.06, "Kr–C": 36.48, "Molière": 48.41}, {"distance_Å": 1.4, "r²SCAN": 36.93, "LDA": 34.96, "PBE0": 36.66, "ωB97M-V": 36.9, "Hartree–Fock": 39.81, "MP2": 37.31, "CCSD(T)": 37.6, "ZBL": 29.07, "Kr–C": 25.02, "Molière": 32.61}, {"distance_Å": 1.5, "r²SCAN": 25.24, "LDA": 23.55, "PBE0": 25.02, "ωB97M-V": 25.2, "Hartree–Fock": 27.84, "MP2": 25.6, "CCSD(T)": 25.85, "ZBL": 20.87, "Kr–C": 17.28, "Molière": 22.08}, {"distance_Å": 1.6, "r²SCAN": 17.18, "LDA": 15.72, "PBE0": 17.0, "ωB97M-V": 17.16, "Hartree–Fock": 19.56, "MP2": 17.55, "CCSD(T)": 17.75, "ZBL": 15.17, "Kr–C": 12.01, "Molière": 15.02}, {"distance_Å": 1.8, "r²SCAN": 8.002, "LDA": 6.867, "PBE0": 7.883, "ωB97M-V": 7.995, "Hartree–Fock": 10.03, "MP2": 8.389, "CCSD(T)": 8.523, "ZBL": 8.302, "Kr–C": 5.87, "Molière": 7.025}, {"distance_Å": 2.0, "r²SCAN": 3.914, "LDA": 2.971, "PBE0": 3.825, "ωB97M-V": 3.895, "Hartree–Fock": 5.682, "MP2": 4.309, "CCSD(T)": 4.378, "ZBL": 4.723, "Kr–C": 2.911, "Molière": 3.327}, {"distance_Å": 2.2, "r²SCAN": 2.197, "LDA": 1.372, "PBE0": 2.119, "ωB97M-V": 2.138, "Hartree–Fock": 3.745, "MP2": 2.579, "CCSD(T)": 2.589, "ZBL": 2.774, "Kr–C": 1.459, "Molière": 1.592}, {"distance_Å": 2.4, "r²SCAN": 1.565, "LDA": 0.821, "PBE0": 1.487, "ωB97M-V": 1.446, "Hartree–Fock": 2.901, "MP2": 1.92, "CCSD(T)": 1.873, "ZBL": 1.671, "Kr–C": 0.738, "Molière": 0.768}, {"distance_Å": 2.6, "r²SCAN": 1.176, "LDA": 0.716, "PBE0": 1.158, "ωB97M-V": 1.231, "Hartree–Fock": 1.936, "MP2": 1.362, "CCSD(T)": 1.419, "ZBL": 1.026, "Kr–C": 0.376, "Molière": 0.373}, {"distance_Å": 2.8, "r²SCAN": 0.655, "LDA": 0.288, "PBE0": 0.638, "ωB97M-V": 0.712, "Hartree–Fock": 1.186, "MP2": 0.762, "CCSD(T)": 0.808, "ZBL": 0.64, "Kr–C": 0.192, "Molière": 0.182}, {"distance_Å": 3.0, "r²SCAN": 0.355, "LDA": 0.07, "PBE0": 0.343, "ωB97M-V": 0.377, "Hartree–Fock": 0.717, "MP2": 0.41, "CCSD(T)": 0.446, "ZBL": 0.404, "Kr–C": 0.099, "Molière": 0.09}, {"distance_Å": 3.25, "r²SCAN": 0.154, "LDA": -0.045, "PBE0": 0.15, "ωB97M-V": 0.152, "Hartree–Fock": 0.376, "MP2": 0.173, "CCSD(T)": 0.198, "ZBL": 0.23, "Kr–C": 0.043, "Molière": 0.037}, {"distance_Å": 3.5, "r²SCAN": 0.058, "LDA": -0.077, "PBE0": 0.06, "ωB97M-V": 0.047, "Hartree–Fock": 0.193, "MP2": 0.06, "CCSD(T)": 0.077, "ZBL": 0.132, "Kr–C": 0.019, "Molière": 0.015}, {"distance_Å": 3.75, "r²SCAN": 0.015, "LDA": -0.074, "PBE0": 0.02, "ωB97M-V": 0.003, "Hartree–Fock": 0.098, "MP2": 0.01, "CCSD(T)": 0.021, "ZBL": 0.077, "Kr–C": 0.009, "Molière": 0.006}], "closest_approach": {"about": "The turning point of a head-on collision with that energy in the centre-of-mass frame, by interpolating each method's energies.", "values": [{"energy_eV": 1, "distance_Å": {"r²SCAN": 2.666, "LDA": 2.303, "PBE0": 2.661, "ωB97M-V": 2.692, "Hartree–Fock": 2.868, "MP2": 2.713, "CCSD(T)": 2.73, "ZBL": 2.611, "Kr–C": 2.31, "Molière": 2.327}, "formulas'_errors_in_%_of_r²SCAN's_distance": {"ZBL": -2.1, "Kr–C": -13.3, "Molière": -12.7}, "of_the_methods_but_Hartree–Fock": {"spread_in_%_of_r²SCAN's_distance": 16.0, "against_ZBL": "they disagree on the sign"}}, {"energy_eV": 3, "distance_Å": {"r²SCAN": 2.084, "LDA": 1.998, "PBE0": 2.075, "ωB97M-V": 2.08, "Hartree–Fock": 2.377, "MP2": 2.131, "CCSD(T)": 2.135, "ZBL": 2.17, "Kr–C": 1.991, "Molière": 2.028}, "formulas'_errors_in_%_of_r²SCAN's_distance": {"ZBL": 4.1, "Kr–C": -4.4, "Molière": -2.7}, "of_the_methods_but_Hartree–Fock": {"spread_in_%_of_r²SCAN's_distance": 6.6, "against_ZBL": "all stop the atoms closer together"}}, {"energy_eV": 10, "distance_Å": {"r²SCAN": 1.74, "LDA": 1.709, "PBE0": 1.737, "ωB97M-V": 1.74, "Hartree–Fock": 1.801, "MP2": 1.751, "CCSD(T)": 1.755, "ZBL": 1.737, "Kr–C": 1.651, "Molière": 1.707}, "formulas'_errors_in_%_of_r²SCAN's_distance": {"ZBL": -0.2, "Kr–C": -5.2, "Molière": -1.9}, "of_the_methods_but_Hartree–Fock": {"spread_in_%_of_r²SCAN's_distance": 2.6, "against_ZBL": "they disagree on the sign"}}, {"energy_eV": 30, "distance_Å": {"r²SCAN": 1.455, "LDA": 1.439, "PBE0": 1.453, "ωB97M-V": 1.454, "Hartree–Fock": 1.479, "MP2": 1.458, "CCSD(T)": 1.46, "ZBL": 1.391, "Kr–C": 1.352, "Molière": 1.421}, "formulas'_errors_in_%_of_r²SCAN's_distance": {"ZBL": -4.4, "Kr–C": -7.1, "Molière": -2.3}, "of_the_methods_but_Hartree–Fock": {"spread_in_%_of_r²SCAN's_distance": 1.5, "against_ZBL": "all stop the atoms farther apart"}}, {"energy_eV": 100, "distance_Å": {"r²SCAN": 1.127, "LDA": 1.119, "PBE0": 1.126, "ωB97M-V": 1.127, "Hartree–Fock": 1.138, "MP2": 1.129, "CCSD(T)": 1.13, "ZBL": 1.061, "Kr–C": 1.044, "Molière": 1.12}, "formulas'_errors_in_%_of_r²SCAN's_distance": {"ZBL": -5.9, "Kr–C": -7.4, "Molière": -0.6}, "of_the_methods_but_Hartree–Fock": {"spread_in_%_of_r²SCAN's_distance": 0.9, "against_ZBL": "all stop the atoms farther apart"}}, {"energy_eV": 300, "distance_Å": {"r²SCAN": 0.83, "LDA": 0.827, "PBE0": 0.83, "ωB97M-V": 0.831, "Hartree–Fock": 0.835, "MP2": 0.832, "CCSD(T)": 0.832, "ZBL": 0.8, "Kr–C": 0.791, "Molière": 0.86}, "formulas'_errors_in_%_of_r²SCAN's_distance": {"ZBL": -3.6, "Kr–C": -4.7, "Molière": 3.6}, "of_the_methods_but_Hartree–Fock": {"spread_in_%_of_r²SCAN's_distance": 0.7, "against_ZBL": "all stop the atoms farther apart"}}, {"energy_eV": 1000, "distance_Å": {"r²SCAN": 0.576, "LDA": 0.574, "PBE0": 0.576, "ωB97M-V": 0.576, "Hartree–Fock": 0.578, "MP2": 0.578, "CCSD(T)": 0.578, "ZBL": 0.559, "Kr–C": 0.555, "Molière": 0.599}, "formulas'_errors_in_%_of_r²SCAN's_distance": {"ZBL": -3.0, "Kr–C": -3.7, "Molière": 4.0}, "of_the_methods_but_Hartree–Fock": {"spread_in_%_of_r²SCAN's_distance": 0.6, "against_ZBL": "all stop the atoms farther apart"}}, {"energy_eV": 3000, "distance_Å": {"r²SCAN": 0.3857, "LDA": 0.385, "PBE0": 0.3856, "ωB97M-V": 0.3857, "Hartree–Fock": 0.3864, "ZBL": 0.382, "Kr–C": 0.3795, "Molière": 0.3956}, "formulas'_errors_in_%_of_r²SCAN's_distance": {"ZBL": -0.9, "Kr–C": -1.6, "Molière": 2.6}, "of_the_methods_but_Hartree–Fock": {"spread_in_%_of_r²SCAN's_distance": 0.2, "against_ZBL": "all stop the atoms farther apart"}}]}, "momentum_transfer_cross_section": {"about": "The classical scattering integral of 1 − cos θ over the impact area, at that energy in the centre-of-mass frame, by our own quadrature. A calculated curve counts only where it's positive, so the pair's attraction is left out. The nuclear stopping is the energy that the moving atom loses to one at rest, integrated over the impact area, and so is that area times half its loss in a head-on collision. It's for the elements' mean masses, and leaves out electronic stopping.", "values": [{"energy_eV": 100, "area_Å²": {"r²SCAN": 4.72, "LDA": 4.66, "PBE0": 4.71, "ωB97M-V": 4.72, "Hartree–Fock": 4.81, "MP2": 4.73, "CCSD(T)": 4.74, "ZBL": 4.17, "Kr–C": 4.03, "Molière": 4.57}, "formulas'_errors_in_%_of_r²SCAN's_area": {"ZBL": -11.6, "Kr–C": -14.7, "Molière": -3.1}, "nuclear_stopping": {"P on Xe": {"energy_in_the_laboratory_eV": 124, "eV_Å²": {"r²SCAN": 180.0, "ZBL": 159.0}}, "Xe on P": {"energy_in_the_laboratory_eV": 524, "eV_Å²": {"r²SCAN": 764.0, "ZBL": 675.0}}}}, {"energy_eV": 300, "area_Å²": {"r²SCAN": 2.71, "LDA": 2.68, "PBE0": 2.71, "ωB97M-V": 2.71, "Hartree–Fock": 2.74, "MP2": 2.72, "CCSD(T)": 2.72, "ZBL": 2.45, "Kr–C": 2.39, "Molière": 2.8}, "formulas'_errors_in_%_of_r²SCAN's_area": {"ZBL": -9.6, "Kr–C": -11.8, "Molière": 3.6}, "nuclear_stopping": {"P on Xe": {"energy_in_the_laboratory_eV": 371, "eV_Å²": {"r²SCAN": 310.0, "ZBL": 280.0}}, "Xe on P": {"energy_in_the_laboratory_eV": 1572, "eV_Å²": {"r²SCAN": 1310.0, "ZBL": 1190.0}}}}, {"energy_eV": 1000, "area_Å²": {"r²SCAN": 1.34, "LDA": 1.33, "PBE0": 1.34, "ωB97M-V": 1.34, "Hartree–Fock": 1.35, "MP2": 1.34, "CCSD(T)": 1.34, "ZBL": 1.25, "Kr–C": 1.22, "Molière": 1.45}, "formulas'_errors_in_%_of_r²SCAN's_area": {"ZBL": -6.7, "Kr–C": -8.4, "Molière": 8.5}, "nuclear_stopping": {"P on Xe": {"energy_in_the_laboratory_eV": 1236, "eV_Å²": {"r²SCAN": 510.0, "ZBL": 476.0}}, "Xe on P": {"energy_in_the_laboratory_eV": 5239, "eV_Å²": {"r²SCAN": 2160.0, "ZBL": 2020.0}}}}, {"energy_eV": 3000, "area_Å²": {"r²SCAN": 0.632, "LDA": 0.629, "PBE0": 0.631, "ωB97M-V": 0.632, "Hartree–Fock": 0.635, "ZBL": 0.611, "Kr–C": 0.603, "Molière": 0.683}, "formulas'_errors_in_%_of_r²SCAN's_area": {"ZBL": -3.2, "Kr–C": -4.5, "Molière": 8.1}, "nuclear_stopping": {"P on Xe": {"energy_in_the_laboratory_eV": 3708, "eV_Å²": {"r²SCAN": 723.0, "ZBL": 700.0}}, "Xe on P": {"energy_in_the_laboratory_eV": 15717, "eV_Å²": {"r²SCAN": 3070.0, "ZBL": 2970.0}}}}]}, "electronic_states": {"about": "In r²SCAN. The screening is the energy as a share of the bare nuclei's repulsion. The spin is the excess of electrons with one spin over those with the other, or 2S. Where S² is well over S(S + 1), the determinant mixes several spin states, and its spin needn't be the true ground state's. Other methods' spins are given where their lowest configuration's differs. A dipole is positive if the second atom's end is. The next configuration's energy is over the lowest's, and is given only where one that was run lies within 1 eV. It has to differ in its numbers of σ, π, δ or φ electrons, or of doubly filled orbitals.", "values": [{"distance_Å": 0.25, "screening": 0.182, "electrons": "28 σ, 28 π, 12 δ, 1 φ", "spin": 1, "S²": 0.77, "highest_filled_level_eV": -2.81, "dipole_D": 5.18, "spin_in_other_methods": {"Hartree–Fock": 3}, "next_configuration_eV": 0.03, "starts_tried": 21}, {"distance_Å": 0.3, "screening": 0.146, "electrons": "27 σ, 30 π, 12 δ", "spin": 3, "S²": 3.75, "highest_filled_level_eV": -3.41, "dipole_D": 0.81, "next_configuration_eV": 0.92, "starts_tried": 19}, {"distance_Å": 0.35, "screening": 0.116, "electrons": "27 σ, 30 π, 12 δ", "spin": 3, "S²": 3.75, "highest_filled_level_eV": -2.62, "dipole_D": -4.17, "spin_in_other_methods": {"LDA": 1}, "next_configuration_eV": 0.15, "starts_tried": 21}, {"distance_Å": 0.4, "screening": 0.0933, "electrons": "28 σ, 29 π, 12 δ", "spin": 1, "S²": 0.76, "highest_filled_level_eV": -1.93, "dipole_D": -2.87, "next_configuration_eV": 0.54, "starts_tried": 16}, {"distance_Å": 0.45, "screening": 0.0763, "electrons": "28 σ, 29 π, 12 δ", "spin": 1, "S²": 0.77, "highest_filled_level_eV": -2.14, "dipole_D": -2.36, "spin_in_other_methods": {"Hartree–Fock": 3}, "next_configuration_eV": 0.68, "starts_tried": 19}, {"distance_Å": 0.5, "screening": 0.0636, "electrons": "28 σ, 30 π, 11 δ", "spin": 3, "S²": 3.76, "highest_filled_level_eV": -3.15, "dipole_D": -2.7, "next_configuration_eV": 0.74, "starts_tried": 20}, {"distance_Å": 0.6, "screening": 0.0456, "electrons": "30 σ, 29 π, 10 δ", "spin": 3, "S²": 3.76, "highest_filled_level_eV": -3.29, "dipole_D": 1.14, "starts_tried": 23}, {"distance_Å": 0.7, "screening": 0.0324, "electrons": "30 σ, 29 π, 10 δ", "spin": 3, "S²": 3.76, "highest_filled_level_eV": -3.04, "dipole_D": 3.48, "next_configuration_eV": 0.06, "starts_tried": 24}, {"distance_Å": 0.8, "screening": 0.0234, "electrons": "30 σ, 30 π, 9 δ", "spin": 3, "S²": 3.76, "highest_filled_level_eV": -3.96, "dipole_D": 3.03, "next_configuration_eV": 0.29, "starts_tried": 18}, {"distance_Å": 0.9, "screening": 0.0175, "electrons": "30 σ, 30 π, 9 δ", "spin": 3, "S²": 3.76, "highest_filled_level_eV": -3.79, "dipole_D": 3.42, "starts_tried": 16}, {"distance_Å": 1.0, "screening": 0.0135, "electrons": "30 σ, 31 π, 8 δ", "spin": 1, "S²": 0.77, "highest_filled_level_eV": -3.31, "dipole_D": 2.41, "spin_in_other_methods": {"Hartree–Fock": 3}, "next_configuration_eV": 0.01, "starts_tried": 17}, {"distance_Å": 1.1, "screening": 0.0104, "electrons": "30 σ, 31 π, 8 δ", "spin": 1, "S²": 0.76, "highest_filled_level_eV": -3.35, "dipole_D": 2.0, "starts_tried": 14}, {"distance_Å": 1.2, "screening": 0.00793, "electrons": "30 σ, 31 π, 8 δ", "spin": 1, "S²": 0.76, "highest_filled_level_eV": -3.4, "dipole_D": 1.86, "starts_tried": 14}, {"distance_Å": 1.3, "screening": 0.00598, "electrons": "30 σ, 31 π, 8 δ", "spin": 1, "S²": 0.76, "highest_filled_level_eV": -3.48, "dipole_D": 1.99, "starts_tried": 14}, {"distance_Å": 1.4, "screening": 0.00443, "electrons": "30 σ, 31 π, 8 δ", "spin": 1, "S²": 0.76, "highest_filled_level_eV": -3.57, "dipole_D": 2.28, "starts_tried": 8}, {"distance_Å": 1.5, "screening": 0.00325, "electrons": "30 σ, 31 π, 8 δ", "spin": 1, "S²": 0.76, "highest_filled_level_eV": -3.66, "dipole_D": 2.6, "starts_tried": 8}, {"distance_Å": 1.6, "screening": 0.00236, "electrons": "30 σ, 31 π, 8 δ", "spin": 1, "S²": 0.76, "highest_filled_level_eV": -3.76, "dipole_D": 2.9, "starts_tried": 8}, {"distance_Å": 1.8, "screening": 0.00123, "electrons": "30 σ, 31 π, 8 δ", "spin": 1, "S²": 0.76, "highest_filled_level_eV": -3.91, "dipole_D": 3.34, "starts_tried": 7}, {"distance_Å": 2.0, "screening": 0.000671, "electrons": "30 σ, 31 π, 8 δ", "spin": 1, "S²": 0.76, "highest_filled_level_eV": -4.02, "dipole_D": 3.52, "starts_tried": 8}, {"distance_Å": 2.2, "screening": 0.000414, "electrons": "30 σ, 31 π, 8 δ", "spin": 1, "S²": 0.76, "highest_filled_level_eV": -4.1, "dipole_D": 3.51, "starts_tried": 9}, {"distance_Å": 2.4, "screening": 0.000322, "electrons": "30 σ, 31 π, 8 δ", "spin": 1, "S²": 0.76, "highest_filled_level_eV": -4.18, "dipole_D": 3.34, "next_configuration_eV": 0.51, "starts_tried": 9}, {"distance_Å": 2.6, "screening": 0.000262, "electrons": "31 σ, 30 π, 8 δ", "spin": 3, "S²": 3.75, "highest_filled_level_eV": -4.42, "dipole_D": 1.63, "spin_in_other_methods": {"ωB97M-V": 1}, "next_configuration_eV": 0.24, "starts_tried": 10}, {"distance_Å": 2.8, "screening": 0.000157, "electrons": "31 σ, 30 π, 8 δ", "spin": 3, "S²": 3.75, "highest_filled_level_eV": -5.04, "dipole_D": 1.27, "next_configuration_eV": 0.81, "starts_tried": 11}, {"distance_Å": 3.0, "screening": 9.14e-05, "electrons": "31 σ, 30 π, 8 δ", "spin": 3, "S²": 3.75, "highest_filled_level_eV": -5.54, "dipole_D": 0.91, "starts_tried": 11}, {"distance_Å": 3.25, "screening": 4.29e-05, "electrons": "31 σ, 30 π, 8 δ", "spin": 3, "S²": 3.75, "highest_filled_level_eV": -6.0, "dipole_D": 0.56, "starts_tried": 11}, {"distance_Å": 3.5, "screening": 1.73e-05, "electrons": "31 σ, 30 π, 8 δ", "spin": 3, "S²": 3.75, "highest_filled_level_eV": -6.29, "dipole_D": 0.33, "starts_tried": 11}, {"distance_Å": 3.75, "screening": 4.73e-06, "electrons": "31 σ, 30 π, 8 δ", "spin": 3, "S²": 3.75, "highest_filled_level_eV": -6.48, "dipole_D": 0.18, "starts_tried": 11}]}, "convergence_with_the_basis": [{"distance_Å": 0.4, "r²SCAN_eV": {"double_zeta": 2749.4, "triple_zeta": 2719.7, "quadruple_zeta": 2713.5}, "triple_over_quadruple_in_%": 0.2}, {"distance_Å": 0.8, "r²SCAN_eV": {"double_zeta": 345.4, "triple_zeta": 340.9, "quadruple_zeta": 340.4}, "triple_over_quadruple_in_%": 0.2}, {"distance_Å": 1.5, "r²SCAN_eV": {"double_zeta": 25.65, "triple_zeta": 25.24, "quadruple_zeta": 25.17}, "triple_over_quadruple_in_%": 0.3}, {"distance_Å": 2.2, "r²SCAN_eV": {"double_zeta": 2.286, "triple_zeta": 2.197, "quadruple_zeta": 2.167}, "triple_over_quadruple_in_%": 1.4}], "against_VASP": {"about": "How close VASP's PAW files can come. These are other runs than those above: r²SCAN without spin and with Fermi smearing of 0.3 eV, for the pair and its atoms, so that both codes treat spin and occupations alike. The values are free energies. VASP had its PBE-made files, a cubic box of 11 Å and the stated cutoff. Its error is against PySCF with all electrons, and includes those of its frozen cores, its overlapping spheres, its cutoff and its box, and that of PySCF's basis. The box's reached 3.5% in tests with Cs, at 3 eV. VASP's error is given as a percentage only where the all-electron repulsion is over 3 eV. A null is a run that didn't converge or finish, as VASP's may not where its spheres overlap far.", "values": [{"distance_Å": 0.9, "all_electrons_eV": 225.9, "VASP_eV": {"P and Xe at 400 eV": 210.7, "P_h and Xe_sv_GW at 900 eV": 187.0}, "error_in_%": {"P and Xe at 400 eV": -6.7, "P_h and Xe_sv_GW at 900 eV": -17.2}}, {"distance_Å": 1.0, "all_electrons_eV": 155.5, "VASP_eV": {"P and Xe at 400 eV": 155.0, "P_h and Xe_sv_GW at 900 eV": 142.0}, "error_in_%": {"P and Xe at 400 eV": -0.3, "P_h and Xe_sv_GW at 900 eV": -8.7}}, {"distance_Å": 1.1, "all_electrons_eV": 108.4, "VASP_eV": {"P and Xe at 400 eV": 112.1, "P_h and Xe_sv_GW at 900 eV": 105.3}, "error_in_%": {"P and Xe at 400 eV": 3.4, "P_h and Xe_sv_GW at 900 eV": -2.9}}, {"distance_Å": 1.2, "all_electrons_eV": 75.58, "VASP_eV": {"P and Xe at 400 eV": 79.33, "P_h and Xe_sv_GW at 900 eV": 75.2}, "error_in_%": {"P and Xe at 400 eV": 5.0, "P_h and Xe_sv_GW at 900 eV": -0.5}}, {"distance_Å": 1.3, "all_electrons_eV": 52.1, "VASP_eV": {"P and Xe at 400 eV": 54.99, "P_h and Xe_sv_GW at 900 eV": 52.05}, "error_in_%": {"P and Xe at 400 eV": 5.5, "P_h and Xe_sv_GW at 900 eV": -0.1}}, {"distance_Å": 1.4, "all_electrons_eV": 35.39, "VASP_eV": {"P and Xe at 400 eV": 37.47, "P_h and Xe_sv_GW at 900 eV": 35.3}, "error_in_%": {"P and Xe at 400 eV": 5.9, "P_h and Xe_sv_GW at 900 eV": -0.2}}, {"distance_Å": 1.5, "all_electrons_eV": 23.7, "VASP_eV": {"P and Xe at 400 eV": 25.18, "P_h and Xe_sv_GW at 900 eV": 23.61}, "error_in_%": {"P and Xe at 400 eV": 6.2, "P_h and Xe_sv_GW at 900 eV": -0.4}}, {"distance_Å": 1.6, "all_electrons_eV": 15.66, "VASP_eV": {"P and Xe at 400 eV": 16.72, "P_h and Xe_sv_GW at 900 eV": 15.57}, "error_in_%": {"P and Xe at 400 eV": 6.8, "P_h and Xe_sv_GW at 900 eV": -0.5}}, {"distance_Å": 1.8, "all_electrons_eV": 6.515, "VASP_eV": {"P and Xe at 400 eV": 7.101, "P_h and Xe_sv_GW at 900 eV": 6.454}, "error_in_%": {"P and Xe at 400 eV": 9.0, "P_h and Xe_sv_GW at 900 eV": -0.9}}, {"distance_Å": 2.0, "all_electrons_eV": 2.469, "VASP_eV": {"P and Xe at 400 eV": 2.805, "P_h and Xe_sv_GW at 900 eV": 2.426}}, {"distance_Å": 2.2, "all_electrons_eV": 0.788, "VASP_eV": {"P and Xe at 400 eV": 0.98, "P_h and Xe_sv_GW at 900 eV": 0.758}}]}, "run_times": ["a free atom's levels in PySCF, in r²SCAN and then Hartree–Fock, to choose its frozen core, 2 runs (1 atoms): 3 to 4 s each on 16 vCPUs (AMD EPYC).", "all-electron runs of a free atom in PySCF: a search of its configurations in r²SCAN, and then LDA, PBE0, ωB97M-V, Hartree–Fock, MP2 and CCSD(T), 2 runs (1 atoms): 6 to 33 s each on 16 vCPUs (AMD EPYC).", "all-electron runs of the pair at each distance in PySCF: a search of its configurations in r²SCAN, and then LDA, PBE0, ωB97M-V, Hartree–Fock, MP2 and CCSD(T) (2 atoms): 4,030 s on 32 vCPUs (Intel Xeon).", "a search of the pair's configurations, in all-electron Hartree–Fock in PySCF (2 atoms): 621 s on 16 vCPUs (AMD EPYC).", "all-electron r²SCAN single points without spin in PySCF, of the pair and its atoms (2 atoms): 77 s on 16 vCPUs (AMD EPYC)."]}